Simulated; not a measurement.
{"formula": "AgBiOS", "space_group": "P4/nmm", "property": "Seebeck coefficient against doping and temperature", "of": {"carriers": "holes"}, "method": {"name": "Boltzmann equation at a constant relaxation time, on r²SCAN's bands with spin–orbit coupling", "program": "The DFT code and BoltzTraP2 26.3.1", "known_error": "In our tests on 18 doped crystals with gaps under 1 eV in r²SCAN, it missed 76 measured coefficients by 24 μV/K in the median, and nine in ten by under 100. Our checks add no k-points between the lines that a note describes, so a value can occasionally be off by several times what they show, above all where many bands cross near an edge, as in a supercell."}, "notes": ["Each mass is that of one parabolic band with as many holes and the same conductivity or Seebeck coefficient. Those are of the holes alone, and count the undoped crystal's own among them.", "The values without an axis are for grains of all orientations side by side.", "While one sign of carrier conducts, the coefficient depends on how the relaxation time changes with energy, and not on its length. The second set of values has scattering in proportion to the density of states, which in doped crystals missed measurements by more, nearly always falling short, and sometimes had the wrong sign.", "Doping only moves the Fermi level in the static crystal's bands, which is crude at 10²¹ per cm³. Phonon drag and polarons are left out, and whether the crystal can be so doped or so heated isn't calculated.", "The remaining notes are on the crystal's structure and ground state.", "r²SCAN puts Cu's and Ag's filled d levels too high, so such a compound's gap is typically 0.6 to 1.1 eV too narrow, and can close.", "With spin–orbit coupling a gap in r²SCAN is usually too narrow, so it needn't be nearer the real one than the gap without."], "caution": "Some of these results are doubtful; see the notes after them.", "structure": {"origin_choice": 2, "cell": {"a": 3.941, "c": 9.201}, "sites": [["Ag", "2a", 0.75, 0.25, 0], ["Bi", "2c", 0.25, 0.25, 0.3648], ["O", "2b", 0.75, 0.25, 0.5], ["S", "2c", 0.25, 0.25, 0.8015]], "relaxed_in": "r²SCAN", "starting_structure": "a calculated one, made by putting other elements into a structure from the Materials Project or the Crystallography Open Database and relaxing it with the learned potential PET-OMat"}, "values": {"net_doping_per_cm3": [1e+18, 1e+19, 1e+20, 1e+21], "seebeck_coefficient_microvolt_per_K": {"300 K": [582, 385, 198, 70], "600 K": [665, 488, 295, 128], "900 K": [-15, 481, 352, 171]}, "seebeck_coefficient_with_scattering_by_density_of_states_microvolt_per_K": {"300 K": [524, 327, 141, 6], "600 K": [298, 412, 222, 55], "900 K": [-383, -94, 267, 104]}, "seebeck_coefficient_by_axis_microvolt_per_K": {"a": {"300 K": [585, 387, 200, 76], "600 K": [673, 494, 301, 134], "900 K": [2, 490, 358, 175]}, "c": {"300 K": [571, 373, 184, 27], "600 K": [619, 452, 256, 75], "900 K": [-108, 413, 308, 127]}}, "conductivity_over_relaxation_time_1e18_per_ohm_m_s": {"300 K": [0.046, 0.46, 4.4, 32], "600 K": [0.035, 0.35, 3.4, 26], "900 K": [0.13, 0.29, 2.6, 22]}, "conductivity_over_relaxation_time_by_axis_1e18_per_ohm_m_s": {"a": {"300 K": [0.058, 0.58, 5.5, 42], "600 K": [0.046, 0.45, 4.4, 35], "900 K": [0.17, 0.38, 3.5, 30]}, "c": {"300 K": [0.023, 0.23, 2.1, 11], "600 K": [0.015, 0.14, 1.3, 8.0], "900 K": [0.06, 0.1, 0.86, 6.1]}}, "undoped_seebeck_coefficient_microvolt_per_K": {"600 K": -203, "900 K": -159}, "undoped_seebeck_coefficient_with_scattering_by_density_of_states_microvolt_per_K": {"600 K": -560, "900 K": -370}, "undoped_seebeck_coefficient_by_axis_microvolt_per_K": {"a": {"600 K": -179, "900 K": -149}, "c": {"600 K": -310, "900 K": -213}}, "undoped_conductivity_over_relaxation_time_1e18_per_ohm_m_s": {"600 K": 0.009, "900 K": 0.15}, "undoped_conductivity_over_relaxation_time_by_axis_1e18_per_ohm_m_s": {"a": {"600 K": 0.011, "900 K": 0.19}, "c": {"600 K": 0.005, "900 K": 0.07}}, "undoped_carriers_of_each_sign_per_cm3": {"600 K": 7.5e+16, "900 K": 1.5e+18}, "fermi_level_below_the_valence_band_top_eV": {"300 K": [-0.11, -0.05, 0.02, 0.14], "600 K": [-0.29, -0.17, -0.05, 0.11], "900 K": [-0.44, -0.32, -0.14, 0.07]}, "conductivity_mass_in_electron_masses": {"300 K": [0.61, 0.61, 0.64, 0.89], "600 K": [0.81, 0.82, 0.84, 1.1], "900 K": [1.1, 1.1, 1.1, 1.3]}, "seebeck_mass_in_electron_masses": {"300 K": [2.0, 2.0, 2.0, 2.4], "600 K": [2.2, 2.2, 2.3, 2.4], "900 K": [2.4, 2.4, 2.4, 2.5]}, "highest_power_factor_over_relaxation_time_1e10_W_per_m_K2_s": {"300 K": 19, "600 K": 44, "900 K": 64}, "doping_at_that_power_factor_per_cm3": {"300 K": 2e+20, "600 K": 6e+20, "900 K": 1e+21}, "seebeck_coefficient_at_that_power_factor_microvolt_per_K": {"300 K": 137, "600 K": 157, "900 K": 171}, "gap_of_these_bands_eV": 0.69}, "ground_state": {"method": "r²SCAN", "program": "dft", "energy_above_hull_meV_per_atom": 11, "magnetic_order": "none"}, "notes_on_the_results": {"notes": ["The undoped crystal's own electrons and holes change the coefficient by 10 μV/K or more up to 10¹⁸ per cm³ at 600 K and up to 10¹⁹ at 900 K, and the second set's often at heavier doping and lower temperature too. Those values, of which some even have their sign reversed, hang on the gap, and on giving electrons and holes the same relaxation time. r²SCAN usually makes a gap too narrow. HSE06 gives these bands a gap of 1.12 eV.", "The bands have a gap of 0.69 eV, against a gap of 0.90 eV without spin–orbit coupling.", "Within 0.3 eV of their top, the valence bands have maxima at a point near k = (0.19, 0.19, 0) (4 valleys) and at Z (one valley, 0.27 eV lower). Here k is in the reciprocal axes of the conventional cell. Valleys with a barrier of under 15 meV between them count as one. Where two bands cross, the interpolation can make the crossing look like a valley.", "The sums count the calculated bands' states within 1.2 eV of the band edges, with BoltzTraP2's limit on the Fermi function's argument (fd._FD_XMAX) set to 60. For the second set, our script finds the mean squared velocity at each energy in bins of 0.005 meV, on up to eight randomly shifted k-meshes.", "BoltzTraP2 interpolated the bands from 978 k-points that symmetry leaves distinct, and misses further points near the edges by about 1 meV. The crystal's lattice planes lie up to 9.2 Å apart, so each k-point near a band edge was put on a line of 16 across the zone, at right angles to those planes. As a check, the sums were repeated with lines of half as many, and with a Fourier series that is smoother from one line to the next, each time with other random shifts. That changes the given tables of Seebeck coefficients and conductivities by 2% or less, with a coefficient's size taken as at least 86 μV/K and at most 500.", "The undoped values hang on the gap, and the coefficient above all on the assumption that electrons and holes have the same relaxation time. At 600 K they hold only for a perfect crystal, since a real one's defects can outnumber so few carriers. At 300 K so few carriers cross the gap that they aren't given.", "The highest power factor is sought among the dopings of 10¹⁷ to 10²¹ per cm³ that give the coefficient the carriers' own sign, and leave the Fermi level within 0.5 eV of the gap. At 900 K it is still rising at one of those limits.", "The remaining notes are on the crystal's structure and ground state.", "The crystal lies 11 meV per atom above another structure of this formula, one from our own calculations in space group Pcca."]}, "run_times": {"this_property": ["r²SCAN+SOC single point with band energies, 3 runs (8 atoms, 128 k-points): from 12 s (bands at 40 k-points) to 20 s (bands at 139 k-points) on 16 vCPUs (AMD EPYC), summing to 49 s.", "r²SCAN+SOC single point with band energies, 3 runs (8 atoms, 128 k-points): from 2.2 min (bands at 242 k-points) to 3.1 min (bands at 243 k-points) on 4 vCPUs (Intel Xeon), summing to 8.4 min.", "BoltzTraP2, band interpolation and Boltzmann transport, 3 runs (8 atoms, 6 bands): from 9 s (516 irreducible k-points) to 15 s (978 irreducible k-points) on 4 vCPUs (AMD EPYC), summing to 37 s.", "BoltzTraP2, band interpolation and search for valleys (8 atoms, 6 bands, 256 irreducible k-points): 2 s on 4 vCPUs (Intel Xeon).", "Together these used 49 vCPU-minutes."]}}